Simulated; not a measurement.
{"formula": "RbK2AcF6", "space_group": "C2/m", "property": "relaxed structure and formation energy", "method": {"name": "r²SCAN", "program": "dft", "known_error": "On oxides and halides in our tests, it missed measured formation enthalpies by 0.07 eV per atom and volumes by 1% on average."}, "notes": ["A learned potential took the relaxation's first steps, and DFT finished it. No distortion of lower symmetry was looked for, except any that an order of spins or orbitals brings, so the crystal may be unstable against one.", "The values with spin–orbit coupling rest on a further run, with no atom moved. All the others leave it out.", "The hull is built from a list of measured and predicted phases of these elements, in the same method. Most of those were relaxed by a learned potential and then loosely by DFT, which in a few left the potential's cell as it was.", "A label such as F1 counts that element's sites, in the structure's order.", "The formation energy is relative to bcc Rb, bcc K, fcc Ac and F₂ molecules.", "Our list of phases has no other structure of this formula, so none was compared.", "Actinium has no stable isotope, so this crystal is radioactive.", "The gap of a halide in r²SCAN is typically 25 to 35% too narrow, by our tests.", "With spin–orbit coupling a gap in r²SCAN is usually too narrow, so it needn't be nearer the real one than the gap without."], "structure": {"cell": {"a": 11.715, "b": 6.913, "c": 6.735, "beta": 124.07}, "sites": [["Rb", "2a", 0, 0, 0], ["K", "4i", 0.2503, 0, 0.8003], ["Ac", "2d", 0, 0.5, 0.5], ["F", "4i", 0.2774, 0, 0.4434], ["F", "8j", 0.0907, 0.2641, 0.8176]], "relaxed_in": "r²SCAN", "before_relaxation": {"source": "a calculated one from the Alexandria database", "space_group": "C2/m", "cell": {"a": 11.9, "b": 6.99, "c": 6.769, "beta": 123.56}, "sites": [["Rb", "2a", 0, 0, 0], ["K", "4i", 0.25, 0, 0.8019], ["Ac", "2d", 0, 0.5, 0.5], ["F", "4i", 0.2817, 0, 0.4467], ["F", "8j", 0.0888, 0.2648, 0.814]]}}, "values": {"formation_energy_eV_per_atom": -3.484, "energy_above_hull_meV_per_atom": 109, "cohesive_energy_eV_per_atom": 4.61, "band_gap_eV": 6.15, "gap_is_direct": false, "least_direct_gap_eV": 6.16, "density_g_per_cm3": 3.71, "volume_Å3_per_atom": 22.59, "magnetic_order": "none", "formation_energy_with_spin_orbit_eV_per_atom": -3.483, "band_gap_with_spin_orbit_eV": 5.98, "least_direct_gap_with_spin_orbit_eV": 5.98, "dimensions_of_bonding": 3, "is_polar": false, "nearest_neighbours_Å": {"Ac–F": 2.41, "K–F": 2.6, "Rb–F": 2.73}, "neighbours": {"Rb": "6 F (4 at 2.73 and 2 at 2.93 Å) [RbF₆ octahedron, angles 84 to 96°]", "K": "5 F (1 at 2.60, 2 at 2.66 and 2 at 2.72 Å) [distorted KF₅ square pyramid]", "Ac": "6 F at 2.41 Å [AcF₆ octahedron, angles 85 to 95°]", "F1": "1 Ac at 2.41 Å, 1 K at 2.60 Å and 1 Rb at 2.93 Å", "F2": "1 Ac at 2.41 Å, 2 K at 2.66 and 2.72 Å and 1 Rb at 2.73 Å"}, "shortest_distances_of_other_pairs_Å": {"Rb–K": 3.85, "K–Ac": 3.91}, "lowest_mixture_of_other_formulas": [{"formula": "RbAcF4", "space_group": "Pnma", "share_of_atoms": 0.6, "formation_energy_eV_per_atom": -4.036, "structure_is_by_analogy": true}, {"formula": "KF", "space_group": "Fm-3m", "share_of_atoms": 0.4, "formation_energy_eV_per_atom": -2.929, "structure_is_from": "the Materials Project"}], "energy_above_that_mixture_meV_per_atom": 109}, "notes_on_the_results": {"notes": ["No moments survive from a start with parallel spins.", "The band gap is indirect, from the zone-boundary point k = (1, 0, 0) to Γ. The least direct gap lies at Γ. Here k is in the reciprocal axes of the conventional cell."]}, "run_times": {"relaxation_and_ground_state": ["The learned potential PET-MAD, first guess at the structure, which DFT may not use (10 atoms): 16 s on 4 vCPUs (AMD EPYC).", "r²SCAN single point, 3 runs (10 atoms): from 5 s (3×3×3 k-mesh) to 16 s (48 k-points, spin-polarised) on 4 vCPUs (AMD EPYC), summing to 34 s.", "r²SCAN relaxation (10 atoms, 48 k-points, 8 steps): 38 s on 4 vCPUs (AMD EPYC).", "r²SCAN single point with band energies, 2 runs (10 atoms, 48 k-points): 9 s (bands at 18 k-points) and 12 s (bands at 68 k-points) on 4 vCPUs (AMD EPYC).", "r²SCAN+SOC single point with band energies, 2 runs (10 atoms, 3×3×3 k-mesh): 18 s (bands at 11 k-points) and 6.2 min (with a search for the band edges over many further k-points) on 16 vCPUs (Intel Xeon).", "Together these used 1.9 vCPU-hours."]}}